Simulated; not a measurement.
{"formula": "KLiSnS2", "space_group": "C2/m", "property": "one free layer's structure and bands, and the energy to peel it off the crystal", "method": {"name": "r²SCAN+rVV10, with HSE06 for the gap that is marked so", "program": "dft", "known_error": "In our tests its exfoliation energies lay within the wide scatter of measurements for three crystals and 35% under the one measurement for a fourth, the gaps of 11 monolayers were on average a fifth narrower than tunnelling spectra give on a substrate (which itself narrows them), and the ionisation energies of three dichalcogenides were within 0.15 eV of the usual values on a substrate, so that with the narrow gaps their affinities came out 0.4 to 0.6 eV too large, while wide-gap BN's ionisation energy was 1.5 eV too small. Those tests were all without HSE06."}, "notes": ["X lies along the layer's a, and Y along its b.", "The layer's other figures leave out spin–orbit coupling.", "The layer was relaxed with about 14 Å of vacuum between its images, keeping its symmetry, and wasn't tested for distortions or unstable vibrations. Its cell is converged to about 0.3% by its stress, with any steps made between relaxations in fixed cells.", "The space group and the ground state are the bulk crystal's, as are the sizes of the errors in the later notes, though their warnings about the method hold for the layer too.", "The remaining notes are on the crystal's structure and ground state.", "The gap in r²SCAN+rVV10 is typically 20 to 30% too narrow, by our tests."], "caution": "Some of these results are doubtful; see the notes after them.", "structure": {"free_layer": {"layer_group_in_its_standard_setting": "p2_1/m11", "cell": {"a": 3.995, "b": 8.736, "gamma": 90.0}, "columns": ["element", "x", "y", "height_Å"], "atoms": [["K", 0.25, 0.6895, -1.248], ["K", 0.75, 0.3105, 1.248], ["Li", 0.25, 0.0668, -0.751], ["Li", 0.75, 0.9332, 0.751], ["Sn", 0.75, 0.2211, -2.85], ["Sn", 0.25, 0.7789, 2.85], ["S", 0.75, 0.9652, -1.672], ["S", 0.25, 0.332, -1.387], ["S", 0.75, 0.668, 1.387], ["S", 0.25, 0.0348, 1.672]], "relaxed_in": "r²SCAN+rVV10"}, "bulk_crystal": {"cell": {"a": 15.078, "b": 3.968, "c": 8.755, "beta": 100.57}, "sites": [["K", "4i", 0.1608, 0, 0.2829], ["Li", "4i", 0.2005, 0, 0.9177], ["Sn", "4i", 0.4403, 0, 0.2821], ["S", "4i", 0.1564, 0, 0.6391], ["S", "4i", 0.3627, 0, 1.0029]], "relaxed_in": "r²SCAN+rVV10", "starting_structure": "a calculated one from the Alexandria database"}}, "values": {"exfoliation_energy_meV_per_Å2": 18.7, "exfoliation_energy_meV_per_atom": 65, "layer_band_gap_eV": 2.51, "layer_gap_is_direct": null, "layer_least_direct_gap_eV": 2.52, "layer_least_direct_gap_at": "Γ", "layer_band_gap_hse06_eV": 2.92, "layer_band_gap_with_spin_orbit_eV": 2.5, "layer_ionisation_energy_eV": 5.05, "layer_electron_affinity_eV": 2.54, "layer_magnetic_order": "none", "layer_thickness_between_outermost_nuclei_Å": 5.7, "layer_strain_when_freed_percent": {"least": -0.2, "greatest": 0.7}, "layer_spacing_in_the_crystal_Å": 7.41, "shortest_contact_between_layers_Å": 3.87}, "ground_state": {"method": "r²SCAN+rVV10", "program": "dft", "energy_above_hull_meV_per_atom": 34, "magnetic_order": "none"}, "notes_on_the_results": {"notes": ["The layer's gap comes out indirect, with its valence top at a point 0.2 of the way from Γ to X and its conduction bottom at Γ, but by under 0.1 eV, too little for the method to settle.", "In HSE06, by the DFT code, at the same positions and without spin–orbit coupling, the layer's gap is 2.92 eV, direct or nearly so. The crystal's gap in HSE06 is 2.43 eV.", "In the DFT code's r²SCAN+rVV10, the layer's gap is 2.50 eV with spin–orbit coupling and 2.51 eV without.", "The shortest contact between the crystal's layers is K–Sn, which may be partly a chemical bond, unlike those in the van der Waals crystals of our tests."]}, "run_times": {"this_property": ["r²SCAN+rVV10 single point, 20 runs (10 atoms): from 7 s (72 k-points) to 28 s (18 k-points, cell with vacuum) on 4 vCPUs, summing to 4.4 min.", "r²SCAN+rVV10 relaxation in a fixed cell, 4 runs (10 atoms, 18 k-points, cell with vacuum): from 8 s to 18 s (both of those: 6 steps) on 16 vCPUs, summing to 44 s.", "r²SCAN+rVV10 single point with band energies, 4 runs (10 atoms, cell with vacuum): from 7 s (18 k-points, bands at 20 k-points) to 15 s (16 k-points, bands at 66 k-points) on 16 vCPUs, summing to 40 s.", "HSE06 single point with band energies (10 atoms, 18 k-points, bands at 3 k-points): 19 s on 32 vCPUs (AMD EPYC).", "HSE06 single point with band energies (10 atoms, 36 k-points, bands at 1 k-point): 10 s on 16 vCPUs (AMD EPYC).", "r²SCAN+rVV10+SOC single point with band energies (10 atoms, 15 k-points, bands at 15 k-points, cell with vacuum): 14 s on 16 vCPUs (AMD EPYC).", "Together these used 56 vCPU-minutes."]}}